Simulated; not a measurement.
{"formula": "Mg6InSn12", "space_group": "R-3", "property": "plasma frequency and Fermi velocity", "method": {"name": "r²SCAN", "program": "The DFT code and BoltzTraP2 26.3.1", "known_error": "In our tests on 28 metals, its plasma frequencies missed the measured ones by 13% in the median and were mostly too high, most of all in the magnets Fe and FeSn, at 1.7 and 2.6 times the measured."}, "notes": ["BoltzTraP2 interpolated the bands from 15578 irreducible k-points. The sums over the Fermi surface are at 300 K, without spin–orbit coupling. The plasma frequency is Drude's, unscreened. All electrons are taken to have one mean free path λ, which isn't calculated. Correlations that make electrons heavier are left out.", "The remaining notes are on the crystal's structure and ground state.", "r²SCAN puts grey tin, the reference for Sn, about 0.1 eV per atom too far below white tin, the metal (against the real difference in Mehl et al., arXiv:2010.07168). So a metal's formation energy can be about 0.1 eV too high for each Sn atom, as our fit to measured intermetallics also finds, with a wide scatter. That changes its energy above the hull only where elemental Sn is a competing phase."], "values": {"plasma_frequency_eV": 4.99, "rms_fermi_velocity_1e5_m_per_s": 7.22, "resistivity_times_mean_free_path_1e-16_ohm_m2": 15.2, "lowest_plasma_frequency_eV": 4.98, "highest_plasma_frequency_eV": 5.0, "resistivity_times_mean_free_path_along_best_axis_1e-16_ohm_m2": 14.7, "resistivity_times_mean_free_path_along_worst_axis_1e-16_ohm_m2": 15.4}, "structure": {"cell": {"a": 11.049, "c": 13.783}, "sites": [["Mg", "18f", 0.0231, 0.4301, 0.7093], ["In", "3a", 0, 0, 0], ["Sn", "18f", 0.0274, 0.1929, 0.825], ["Sn", "18f", 0.05, 0.8509, 0.4015]], "relaxed_in": "r²SCAN", "starting_structure": "a calculated one from the Alexandria database"}, "ground_state": {"method": "r²SCAN", "program": "dft", "energy_above_hull_meV_per_atom": 205, "magnetic_order": "none"}, "notes_on_the_results": {"notes": ["The plasma frequency is 5.00 eV in the ab plane and 4.98 along c, with a root mean square of 4.99. On their own k-mesh, these sums have 0.47 states per eV and atom at the Fermi level.", "The resistivity times λ is 15.4 × 10⁻¹⁶ Ω m² in the ab plane and 14.7 along c, with a harmonic mean of 15.2."]}, "run_times": {"this_property": ["r²SCAN single point with band energies, 27 runs (19 atoms, 108 k-points): from 14 s (bands at 32 k-points) to 4.8 min (bands at 1,416 k-points) on 16 vCPUs, summing to 58 min.", "BoltzTraP2, band interpolation and Boltzmann transport, 5 runs (19 atoms): from 2 s (8 bands, 32 irreducible k-points) to 17 s (9 bands, 1,650 irreducible k-points) on 4 vCPUs (AMD EPYC), summing to 37 s.", "BoltzTraP2, band interpolation and Boltzmann transport, 2 runs (19 atoms, 9 bands): 2.2 min (5,226 irreducible k-points) and 16 min (15,578 irreducible k-points) on 32 vCPUs.", "Together these used 25 vCPU-hours."]}}